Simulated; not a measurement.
{"formula": "CuAlS2", "space_group": "I-42d", "property": "relaxed structure and ground state", "method": {"name": "rVV10", "program": "VASP 6.6.1", "in_general": "The crystal is relaxed with density functional theory in VASP, a plane-wave PAW code, using rVV10, a nonlocal van der Waals functional, with spin. DFT starts from a learned potential's guess (PET-MAD or PET-OMat) where that lies near the starting structure, and from the starting structure too where the guess goes far. A few collinear magnetic orders are tried wherever a moment survives, and the relaxation keeps the starting symmetry unless such an order lowers it. All this is at 0 K, for perfectly ordered crystals, without zero-point energy, spin–orbit coupling or a Hubbard U. VASP gives the energies, forces and stresses, and our own optimiser moves the atoms and the cell, with the stress corrected for the finite cutoff."}, "values": {"volume_Å3_per_atom": 18.99, "density_g_per_cm3": 3.38, "formation_energy_eV_per_atom": -0.882, "band_gap_eV": 1.52, "least_direct_gap_eV": 1.52, "magnetic_order": "none"}, "structure": {"cell": {"a": 5.358, "c": 10.583}, "sites": [["Cu", "4a", 0, 0, 0], ["Al", "4b", 0, 0, 0.5], ["S", "8d", 0.2586, 0.25, 0.125]], "relaxed_in": "rVV10", "starting_structure": "a measured one from the Crystallography Open Database", "before_relaxation": {"space_group": "I-42d", "cell": {"a": 5.334, "c": 10.444}, "sites": [["Cu", "4a", 0, 0, 0], ["Al", "4b", 0, 0, 0.5], ["S", "8d", 0.268, 0.25, 0.125]]}}, "measured": ["Measured at an unlisted temperature: a = 5.334 Å and c = 10.444 Å (Brandt et al., Solid State Communications, 1973; COD 9009930). The relaxed volume is 2.2% larger. In the measured cell, the relaxed fractional coordinates put every atom within 0.05 Å of its measured place."], "notes_on_the_results": {"notes": ["Relaxed CuAlS₂: space group I-42d, 8 atoms in the primitive cell, 18.99 Å³ per atom, 3.38 g/cm³", "Neighbours: Cu has 4 S at 2.34 Å [CuS₄ tetrahedron]. Al has 4 S at 2.28 Å [AlS₄ tetrahedron]. S has 2 Al at 2.28 Å and 2 Cu at 2.34 Å. The shortest Cu–Cu distance is 3.77 Å, Cu–Al 3.77 Å and Al–Al 3.77 Å.", "Formation energy: −0.882 eV per atom, from fcc Cu (space group Fm-3m), fcc Al (space group Fm-3m) and orthorhombic S₈ (space group Fddd).", "Magnetism: no moments survive from a start with parallel spins.", "Band gap (rVV10): 1.52 eV, direct, at Γ."]}, "run_times": {"this_calculation": ["VASP, rVV10 single point, 2 runs (8 atoms): 25 s (32 k-points, spin-polarised, light settings) and 35 s (147 k-points) on 16 vCPUs (Intel Xeon).", "The learned potential PET-OMat, finite-difference Hessian to precondition DFT's relaxation (8 atoms): 9 s on 4 vCPUs (AMD EPYC).", "VASP, rVV10 relaxation (8 atoms, 32 k-points, 3 steps): 72 s on 16 vCPUs (Intel Xeon).", "VASP, rVV10 single point with band energies (8 atoms, 75 k-points, bands at 64 k-points): 50 s on 16 vCPUs (AMD EPYC).", "Together these used 49 vCPU-minutes."]}}